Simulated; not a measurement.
{"formula": "LaCr2AmO6", "space_group": "Pmc2_1", "property": "effective masses", "method": {"name": "r²SCAN+U without spin–orbit coupling or phonons, as the bare bands' conductivity masses, averaged over each edge's carriers at 300 K", "program": "The DFT code and BoltzTraP2 26.3.1"}, "notes": ["A carrier's mass is the harmonic mean over directions.", "The distance to the next band is the least at one k-point, among the states within 0.1 eV of the edge.", "A density-of-states mass is that of one band with both spins which would hold as many carriers.", "The moments are held in their order, which a real crystal may have lost at 300 K. Another order, even of nearly the same energy, can halve or double a heavy mass.", "Values are capped at 50 mₑ. A heavier mass is only rough, and the interpolation's noise can make it far too light.", "These masses can depend strongly on the U, and with the same U two codes differed by a quarter in one of our tests. Real carriers in such a crystal may hop as small polarons, which are left out.", "In reality an actinide's 5f bands are much changed by spin–orbit coupling and by correlation, which are left out, so the figures for any edge that is made of them are only a rough guide.", "Coordinates of k are in the reciprocal axes of the conventional cell.", "The remaining notes are on the crystal's structure and ground state.", "Nearly all the compounds of Am from which the hull is built are copies of like elements' compounds, so a missing competing phase is likelier than usual.", "A partly filled 5f shell has several states in r²SCAN, and a calculation can end in one that is up to 0.1 eV per atom above the lowest, with another gap and another ranking of the magnetic orders. In our tests against measurement, r²SCAN bound trivalent americium too weakly, by about 0.8 eV for each Am atom, and tetravalent by 0.4. So it can make americium divalent where it really isn't.", "The ground state's moments on americium are the spins alone, without the orbital moments that spin–orbit coupling brings. In trivalent americium, the usual kind, the orbital moment cancels the spin, so americium may really have no moment.", "r²SCAN puts the filled 5f levels of americium too high and the empty ones too low, so the real gap may be much wider than r²SCAN's, as it was by 1.5 to 2 eV in our tests of three dioxides.", "With spin–orbit coupling a gap in r²SCAN+U is usually too narrow, so it needn't be nearer the real one than the gap without.", "r²SCAN+U can choose the wrong magnetic order, or give one to a crystal that really has none."], "caution": "Some of these results are doubtful; see the notes after them.", "structure": {"cell": {"a": 7.773, "b": 5.455, "c": 5.485}, "sites": [["La", "2a", 0, 0.2449, 0], ["Cr", "4c", 0.253, 0.2497, 0.4668], ["Am", "2b", 0.5, 0.2527, 0.9319], ["O", "2a", 0, 0.3131, 0.4565], ["O", "2b", 0.5, 0.1768, 0.4836], ["O", "4c", 0.2196, 0.0447, 0.7612], ["O", "4c", 0.2887, 0.455, 0.1717]], "relaxed_in": "r²SCAN+U (U = 1 eV on Cr)", "starting_structure": "a guess, made by putting other elements into another crystal's structure, with its cell estimated from like compounds, by learned potentials and a fit to DFT's volumes"}, "values": {"electron_mass_mₑ": 17, "electron_masses_by_direction_mₑ": {"along b": 9.5, "along c": 14, "along a": "over 50"}, "electron_density_of_states_mass_mₑ": 12, "effective_density_of_conduction_states_at_300_K_per_cm3": 1.1e+21, "conduction_bottom_at": "zone-boundary point k = (0.5, 0.5, 0.5)", "distance_to_the_next_conduction_band_of_its_spin_eV": 0.0, "distance_to_the_conduction_bottom_of_the_other_spin_eV": 1.52, "hole_mass_mₑ": 12, "hole_masses_by_direction_mₑ": {"along c": 7.3, "along b": 15, "along a": 19}, "hole_density_of_states_mass_mₑ": 6.8, "effective_density_of_valence_states_at_300_K_per_cm3": 4.5e+20, "valence_top_at": "Γ", "distance_to_the_next_valence_band_of_its_spin_eV": 0.0, "distance_to_the_valence_top_of_the_other_spin_eV": 0.82}, "ground_state": {"method": "r²SCAN+U", "program": "dft", "energy_above_hull_meV_per_atom": 5, "magnetic_order": "ferrimagnetic"}, "notes_on_the_results": {"notes": ["Electrons, whose edge lies at the zone-boundary point k = (0.5, 0.5, 0.5): 9.54 mₑ along b, 13.9 along c and 260 along a, with a harmonic mean of 16.6. Their density-of-states mass, that of one band with both spins which would hold as many carriers as all their valleys do, is 12.4 mₑ. Two bands of one spin meet at the edge, to within 5 meV. The other spin's edge lies about 1.52 eV higher.", "HSE06 puts the conduction bottom near k = (0, 0.48, 0.43), so the electrons' masses may differ from these.", "HSE06 puts the valence top near k = (0, 0.48, 0.43), so the holes' masses may differ from these.", "The gap of these bands, 0.62 eV, is well under HSE06's, 3.09, so their edges may be other states than the real ones, or have other shapes."], "on_the_method": {"known_error": "We have no test on magnets or on bands as narrow as its electrons' and holes', whose masses depend strongly on the functional and the U, and whose real carriers often hop as small polarons."}}, "run_times": {"this_property": ["r²SCAN+U single point with band energies, 4 runs (20 atoms, 200 k-points, spin-polarised): from 2.3 min (bands at 67 k-points) to 7.4 min (bands at 320 k-points) on 16 vCPUs, summing to 18 min.", "BoltzTraP2, band interpolation and Boltzmann transport (20 atoms, 8 bands, 329 irreducible k-points): 5 s on 4 vCPUs (Intel Xeon).", "Together these used 4.8 vCPU-hours."]}}